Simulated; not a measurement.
{"formula": "EuBrF", "space_group": "P4/nmm", "property": "magnetic ordering temperature, exchange couplings and magnons", "method": {"name": "r²SCAN+U (U = 5.4 eV on Eu) linear response, with a classical Monte Carlo", "program": "The DFT code and UppASD 6.0.2", "known_error": "It gave 0.5 to 2.9 times the measured one, and came within a quarter for none."}, "notes": ["These values belong to the calculated collinear order, which may well not be the real one, and another order would have others.", "The spins are turned slightly, with all the electrons free to relax, and the energy is mapped on E = −Σ J e·e over pairs of unit vectors, so a positive J favours parallel spins.", "The model leaves out anisotropy, which can hold a collinear order against a small gain.", "The Curie–Weiss temperature is much rougher than an ordering temperature, and can have the wrong sign where couplings compete.", "A coupling's neighbours are the number of such pairs that an atom of its first site has, on average.", "With the same couplings, quantum spins S would have mean-field and Curie–Weiss temperatures (S + 1)/S times as large as these classical ones.", "The model leaves out the spins' dipolar energy, which matters where they order at a few kelvin.", "With a U the couplings and magnons may still be too strong. Classical spins order too low, which can hide that in the temperature.", "The remaining notes are on the crystal's structure and ground state.", "r²SCAN can make the volume of a compound of divalent Eu 5% too small.", "r²SCAN puts europium's filled 4f states too high, so the real gap may be much wider than r²SCAN's.", "r²SCAN can choose the wrong magnetic order, or give one to a crystal that really has none."], "caution": "Some of these results are doubtful; see the notes after them.", "values": {"curie_temperature_K": null, "mean_field_temperature_K": null, "curie_weiss_temperature_K": 0.55, "model_keeps_the_order": false, "magnon_bandwidth_meV": null, "mean_spins_with_what_they_induce_μB": {"Eu": 7.0}, "chief_couplings": [{"pair": "Eu–Eu", "distance_Å": 4.06, "neighbours": 4, "J_meV": -0.07}, {"pair": "Eu–Eu", "distance_Å": 4.19, "neighbours": 4, "J_meV": -0.01}, {"pair": "Eu–Eu", "distance_Å": 5.46, "neighbours": 4, "J_meV": 0.11}, {"pair": "Eu–Eu", "distance_Å": 5.92, "neighbours": 4, "J_meV": -0.01}, {"pair": "Eu–Eu", "distance_Å": 7.37, "neighbours": 2, "J_meV": 0.03}]}, "structure": {"origin_choice": 2, "cell": {"a": 4.186, "c": 7.367}, "sites": [["Eu", "2c", 0.25, 0.25, 0.189], ["Br", "2c", 0.25, 0.25, 0.649], ["F", "2a", 0.75, 0.25, 0]], "relaxed_in": "r²SCAN", "starting_structure": "a calculated one from the Alexandria database"}, "ground_state": {"method": "r²SCAN", "program": "dft", "energy_above_hull_meV_per_atom": 0, "magnetic_order": "ferromagnetic", "kind_of_order_is_decided_in_this_method": false}, "notes_on_the_results": {"notes": ["Europium's couplings are weak, so they can be sensitive to the PAW data, to the U, and to the orbitals on which that acts, which here are orthogonalised pseudo-atomic ones.", "In this calculation it is an insulator.", "All of one atom's couplings add up to: Eu +0.14 meV. The model fades them out between 7 and 14 Å, and each sum is of the faded ones, though the chief couplings are given whole.", "Cooled in UppASD, the model ends in another collinear order, 0.20 meV per spin below this order. That gain is 74.2% of the cooled state's energy. In that state the Eu–Eu pairs at 4.06 Å that are parallel in this order have a mean cosine of −1.00, and the Eu–Eu pairs at 7.37 Å that are parallel in this order have a mean cosine of −1.00.", "In a classical Monte Carlo (UppASD) the cooled state orders at 1.4 K, against 2.1 K in mean field. Since that state isn't the collinear order that was calculated, neither of its temperatures is given as a value. Couplings from small turns may not hold so far from the calculated order, so they suggest only that turning some spins would lower it.", "The response is on a k-mesh of 144 points, with a smearing of 0.05 eV.", "The remaining notes are on the crystal's structure and ground state.", "The magnetic order is undecided, since the lowest states are too close to rank with confidence.", "The gap depends on the order: in r²SCAN and on the same k-points, another state, with opposed spins and no net moment, has a gap that is 0.15 eV wider."]}, "run_times": {"this_property": ["r²SCAN+U single point (6 atoms, 128 k-points, spin-polarised, light settings): 10 s on 4 vCPUs (Intel Xeon).", "r²SCAN+U single point with exchange couplings (6 atoms, 144 k-points, spin-polarised): 4.7 min on 4 vCPUs (Intel Xeon).", "UppASD, classical Heisenberg Monte Carlo temperature scan with the model's ground state (2 spins and 178 couplings per cell, supercells of some thousands of spins): 2.4 min on 2 vCPUs (AMD EPYC).", "Together these used 24 vCPU-minutes."]}}